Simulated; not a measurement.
{"formula": "Li4SrBi2", "space_group": "R-3m", "property": "band gap", "method": {"name": "HSE06, without phonons or spin–orbit coupling, but for the values that name the coupling", "program": "dft", "known_error": "In our tests on 56 compounds of Tl, Pb or Bi, HSE06 without spin–orbit coupling missed the measured gap by 0.5 eV on average, and was usually too wide."}, "notes": ["The change that spin–orbit coupling makes to the gap is from HSE06 made self-consistent with it.", "The gap with the coupling is the one to compare with measurement.", "In our tests on 16 gaps under 4 eV, HSE06 with the coupling was 0.2 eV narrower than measured on average, and it can be 1 eV narrower in an ionic crystal.", "Coordinates of k are in the reciprocal axes of the conventional cell."], "values": {"band_gap_eV": 0.99, "gap_type": "indirect", "valence_top_at": "Γ", "conduction_bottom_at": "zone-boundary point k = (0, 0.5, 1)", "least_direct_gap_eV": 1.26, "least_direct_gap_at": "Γ", "band_gap_with_spin_orbit_eV": 0.35, "least_direct_gap_with_spin_orbit_eV": 0.64}, "structure": {"cell": {"a": 4.812, "c": 25.77}, "sites": [["Li", "6c", 0, 0, 0.1366], ["Li", "6c", 0, 0, 0.4286], ["Sr", "3a", 0, 0, 0], ["Bi", "6c", 0, 0, 0.2488]], "relaxed_in": "r²SCAN", "starting_structure": "a calculated one, made by putting other elements into a structure from the Materials Project or the Crystallography Open Database and relaxing it with the learned potential PET-OMat"}, "ground_state": {"method": "r²SCAN", "program": "dft", "energy_above_hull_meV_per_atom": 0, "band_gap_eV": 0.91, "band_gap_with_spin_orbit_eV": 0.33, "magnetic_order": "none"}, "run_times": {"this_property": ["HSE06 single point with band energies, 2 runs (7 atoms, bands at 1 k-point): 5 s (25 k-points) and 18 s (108 k-points) on 16 vCPUs (Intel Xeon).", "HSE06+SOC single point with band energies (7 atoms, 25 k-points, bands at 1 k-point): 26 s on 16 vCPUs (Intel Xeon).", "Together these used 13 vCPU-minutes."]}}